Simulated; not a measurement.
{"formula": "Na4Mn3PaSe8", "space_group": "R-3m", "property": "plasma frequency and Fermi velocity", "method": {"name": "r²SCAN", "program": "The DFT code and BoltzTraP2 26.3.1", "known_error": "In our tests on 28 metals, its plasma frequencies missed the measured ones by 13% in the median and were mostly too high, most of all in the magnets Fe and FeSn, at 1.7 and 2.6 times the measured."}, "notes": ["BoltzTraP2 interpolated the bands from 189 irreducible k-points. The sums over the Fermi surface are at 300 K, without spin–orbit coupling. The plasma frequency is Drude's, unscreened. All electrons are taken to have one mean free path λ, which isn't calculated. Correlations that make electrons heavier are left out.", "In reality an actinide's 5f bands are much changed by spin–orbit coupling and by correlation, which are left out, so these figures are only a rough guide wherever those bands reach the Fermi level.", "These are the figures of the magnetic order that is given, and can change much with that order.", "The remaining notes are on the crystal's structure and ground state.", "Few compounds of Pa have been made, so a missing competing phase is likelier than usual.", "Without a U, r²SCAN can turn an insulating sulfide or selenide with moments into a metal, as r²SCAN did GaV₄S₈ in our tests, though most such metals had no gap in HSE06 either.", "r²SCAN can give a metal moments that are too large, or that the real one lacks, and can choose the wrong order."], "caution": "The crystal's structure or ground state is in some doubt; see the notes after the results.", "structure": {"cell": {"a": 7.856, "c": 20.789}, "sites": [["Na", "3a", 0, 0, 0], ["Na", "9e", 0.5, 0, 0], ["Mn", "9d", 0.5, 0, 0.5], ["Pa", "3b", 0, 0, 0.5], ["Se", "6c", 0, 0, 0.2324], ["Se", "18h", 0.1646, 0.8354, 0.0915]], "relaxed_in": "r²SCAN", "starting_structure": "a calculated one from the Alexandria database"}, "values": {"plasma_frequency_eV": 1.1, "rms_fermi_velocity_1e5_m_per_s": 2.42, "resistivity_times_mean_free_path_1e-16_ohm_m2": 109, "lowest_plasma_frequency_eV": 0.41, "highest_plasma_frequency_eV": 1.31, "resistivity_times_mean_free_path_along_best_axis_1e-16_ohm_m2": 78.6, "resistivity_times_mean_free_path_along_worst_axis_1e-16_ohm_m2": 464, "spin_polarisation_of_current_percent": 100}, "ground_state": {"method": "r²SCAN", "program": "dft", "energy_above_hull_meV_per_atom": 17, "magnetic_order": "ferromagnetic", "kind_of_order_is_decided_in_this_method": false}, "notes_on_the_results": {"notes": ["The plasma frequency is 1.31 eV in the ab plane and 0.41 along c, with a root mean square of 1.10.", "The resistivity times λ is 78.6 × 10⁻¹⁶ Ω m² in the ab plane and 464 along c, with a harmonic mean of 109.", "The mean plasma frequency is 1.10 eV for the majority spin and 0.00 eV for the minority spin, which add in squares. In these sums the two spins have 0.18 and 0.00 states per eV and atom. With one relaxation time, the current's spin polarisation is 100%, in favour of the majority spin.", "The remaining notes are on the crystal's structure and ground state.", "The magnetic order is undecided, since the lowest states are too close to rank with confidence.", "The ground state's Fermi level lies about 0.2 eV below a gap of about 0.7 eV, with 1 hole between them for every 16 atoms."]}, "run_times": {"this_property": ["r²SCAN single point with band energies, 5 runs (16 atoms, 784 k-points, spin-polarised): from 42 s (bands at 32 k-points) to 3.1 min (bands at 189 k-points) on 16 vCPUs, summing to 11 min.", "BoltzTraP2, band interpolation and Boltzmann transport, 3 runs (16 atoms, 6 bands): from 3 s (32 irreducible k-points) to 3 s (189 irreducible k-points) on 4 vCPUs (AMD EPYC), summing to 9 s.", "Together these used 3.0 vCPU-hours."]}}